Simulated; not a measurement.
{"formula": "Ba2LaBiO6", "space_group": "C2/m", "property": "point defect", "of": {"defect": "K on Ba's site"}, "method": {"name": "r²SCAN supercell at one k-point, searched from several starting structures in PBEsol, relaxed in VASP, given its energies by single points in our DFT code, corrected for its size, and set against HSE06's band edges", "program": "VASP 6.6.1 for the supercells' structures, with our DFT code for their energies, our DFT code for the band edges and the permittivity, and pydefect 0.10.1 for the correction", "known_error": "Twenty-four acceptors' levels were 0.26 eV from measured ones on average, and mostly too deep; formation energies were 0.5 eV off for Schottky and Frenkel pairs, nearly all in halides, and a like calculation of neutral oxygen vacancies was 0.8 eV off. All those tests but the oxygen vacancies' had VASP's energies for the supercells, and not our DFT code's. The cells weren't relaxed again in our DFT code, which would usually change the energies only slightly."}, "notes": ["Charges from +3 to −1 were calculated, in a supercell of 60 atoms whose images lie 10.7 Å apart. There, at one mean-value k-point, away from Γ, VASP relaxed 13 defect structures with PBEsol, and then, with r²SCAN, the best at each charge that the defect held. A relaxation stops, often at its first step in the second functional, once it is predicted to gain under 4 meV more in the first or 8 meV in the second, and that gain is counted. One that runs out of steps may have up to 50 meV left. The size correction (after Kumagai and Oba) uses a static permittivity of 19 to 29 by axis.", "This K has no valence electron left to give once the defect's charge is −1, so at +1 the further holes are on the host's atoms, some of which may have formed a new bond. Only the nearest neighbours are listed, so longer bonds may be left out. In such a compound of Bi, HSE06's gap may be too wide as well as too narrow, and the levels' depths err with it. The edges' error also passes into the formation energies of charged states, and of those with a shallow or localised carrier.", "The remaining notes are on the crystal's structure and ground state.", "The gap in r²SCAN is typically 20 to 30% too narrow, by our tests."], "structure": {"cell": {"a": 10.715, "b": 6.205, "c": 6.27, "beta": 125.11}, "sites": [["Ba", "4i", 0.2475, 0, 0.739], ["La", "2a", 0, 0, 0], ["Bi", "2d", 0, 0.5, 0.5], ["O", "4i", 0.266, 0, 0.1887], ["O", "8j", 0.043, 0.2613, 0.3099]], "relaxed_in": "r²SCAN", "starting_structure": "a calculated one from the Materials Project"}, "values": {"host_band_gap_eV": 3.5, "stable_charges": null, "transition_levels": [{"charges": "+2/+1", "above_valence_band_eV": null, "below_conduction_band_eV": null}, {"charges": "+1/-1", "above_valence_band_eV": null, "below_conduction_band_eV": null}], "formation_energy_with_fermi_level_at_valence_band_top_eV": {"+2": null, "+1": null, "-1": 2.28}, "formation_energy_with_fermi_level_in_mid_gap_eV": 0.53, "growth_for_these_energies": {"favours_the_defect": "most", "chemical_potentials_from_elements_at_0_K_eV": {"K": -1.76, "Ba": -4.88}, "in_equilibrium_with": ["O₂ gas at 1000 K and 1 bar", "solid La₂O₃ from the Materials Project", "solid K₃BiO₃ from the Materials Project", "solid K₃LaBi₂O₆ (structure by analogy)"]}, "unpaired_electrons": {"+2": null, "+1": null, "-1": 0}}, "ground_state": {"method": "r²SCAN", "program": "our DFT code", "energy_above_hull_meV_per_atom": 0, "magnetic_order": "none"}, "notes_on_the_results": {"notes": ["Aligned by the mean electrostatic potential, HSE06's valence-band top lies 0.64 eV below r²SCAN's, and its conduction-band bottom 0.26 eV above r²SCAN's, whose gap is 2.59 eV with the supercell's settings. These values leave out spin–orbit coupling, which narrows the ground state's gap by 0.03 eV. Unless it is said below, a deep level stays put while those edges move, so its depth changes by that edge's shift.", "The formation energies and levels are from single points in our DFT code with r²SCAN, at the same k-point, on the structures that VASP relaxed: the perfect cell's and the defect's at charges of +2, +1, 0 and −1, and also as the trapped hole distorts it. The elements' energies are our DFT code's too, as the chemical potentials are. The structures, the spins, the orbitals that decide which states count and the relaxation that follows a capture are VASP's. So are r²SCAN's own gap and band edges above.", "At a charge of −1, it has 9 O at 2.83 to 3.41 Å, where Ba had 9 O at 2.71 to 3.36 Å. At a charge of +1, it has 7 O at 2.60 to 3.15 Å, where Ba had 7 O at 2.71 to 3.15 Å (of which 1 O is now 3.80 Å away), and lies 0.4 Å off the site, and one O atom has moved 1.7 Å off its site. At a charge of +2, with one unpaired electron and 81% of the atoms' spin on two O, it has 7 O at 2.61 to 3.06 Å, where Ba had 7 O at 2.71 to 3.15 Å (of which 1 O is now 3.89 Å away), and lies 0.5 Å off the site, and one O atom has moved 1.7 Å off its site.", "The following capture's numbers are only for information, and aren't settled, since one of its two states is never stable. At a charge of 0 the defect can capture an electron from the conduction-band bottom, which frees 2.68 eV. The atoms then move, by 4.0 amu^½ Å in mass-weighted distance, and give 1.19 eV to phonons, so the emission peaks at 1.49 eV. Of that relaxation, 0.31 eV is the correction for the cell's size, mostly for the ions' polarisation beyond it. The motion and its forces are only those within the cell. By the forces that set off that motion, the phonons' mean energy is 46 meV, and so the Huang–Rhys factor is 26. That makes the band 0.55 eV wide at half its height in the cold, and 0.65 eV at 300 K. The two states' parabolas cross 0.47 eV up, which is the classical barrier to capture without light. Any error in HSE06's gap passes into these energies. This capture is at the level (0/−1), 0.81 eV above the valence-band top and 2.68 eV below the conduction-band bottom. That isn't among the levels above, since the state at a charge of 0 misses being stable by 0.01 eV where it comes nearest. In that state the hole traps itself. It is shared by two O, which close from 2.94 to 2.50 Å and hold 52% and 34% of its orbital. Stiff modes rule the phonons' mean energy, so the Huang–Rhys factor is a lower bound. The electron is taken from its band's edge, though by this method it first traps itself in this crystal, by 0.39 eV, which would lower the zero-phonon line by as much. In our tests in GaN, this method's emission peaks were 0.15 to 0.9 eV too low.", "With the Fermi level at the valence-band top, the formation energy is 1.46 eV at a charge of 0. By these runs that charge is never stable.", "O₂ is taken as no richer than at 1000 K and 1 bar, and all else is at 0 K. With the Fermi level near enough to the valence-band top, or less than 1.22 eV below the conduction-band bottom, its energy is below zero, so it would form until it had pushed the Fermi level back.", "With two or more holes, this defect may have a lower structure than the search found, since two O atoms can then bond, and not every pair was tried. So the values that this is likeliest to change aren't given, and the others are for the structures that were found."]}, "run_times": {"this_property": ["Our DFT code, r²SCAN single point, 7 runs: from 8 s (10 atoms, 60 k-points) to 52 s (60 atoms, 1 k-point, spin-polarised, charged cell) on 4 vCPUs, summing to 3.8 min.", "Our DFT code, HSE06 single point with band energies (10 atoms, 60 k-points, bands at 6 k-points): 86 s on 16 vCPUs (AMD EPYC).", "Our DFT code, r²SCAN single point with band energies, 2 runs (10 atoms, 5×5×5 k-mesh): 12 s (bands at 4 k-points) and 15 s (bands at 16 k-points) on 4 vCPUs.", "Our DFT code, r²SCAN DFPT Γ-point phonons, permittivity and Born charges with their ground state (10 atoms, 96 k-points, further k-points of its own for the field's response): 30 s on 16 vCPUs (AMD EPYC).", "pydefect, finite-size charge corrections, 25 runs: 2 to 3 s each on 4 vCPUs, summing to 56 s.", "Its runs, timed or not, include those on the perfect crystal, and any on an element, but not those behind its hull of competing phases."]}}